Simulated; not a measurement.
{"formula": "ZrMnCu4", "space_group": "F-43m", "property": "magnetic moments under pressure", "method": {"name": "r²SCAN, from cells of slightly less and more volume with the shape and atoms relaxed, at 0 K", "program": "dft", "known_error": "In our tests of r²SCAN on three strongly magnetic metals, the net moment's fall with pressure was within 12% of the measured one in two of them, but three times too small in YFe₂, and in 29 crystals whose d ln m/d ln V was 1 or more, another meta-GGA found no magnetic order in half, and typically differed by a factor of two in the rest."}, "notes": ["The remaining notes are on the crystal's structure and ground state.", "r²SCAN can give a metal moments that are too large, or that the real one lacks, and can choose the wrong order."], "caution": "The crystal's structure or ground state is in some doubt; see the notes after the results.", "values": {"log_moment_slope_with_log_volume": 0.41, "hydrostatic_bulk_modulus_GPa": 139}, "structure": {"cell": {"a": 6.925}, "sites": [["Zr", "4a", 0, 0, 0], ["Mn", "4c", 0.25, 0.25, 0.25], ["Cu", "16e", 0.6244, 0.6244, 0.6244]], "relaxed_in": "r²SCAN", "starting_structure": "a calculated one from the Alexandria database"}, "ground_state": {"method": "r²SCAN", "program": "dft", "energy_above_hull_meV_per_atom": 32, "magnetic_order": "ferromagnetic", "kind_of_order_is_decided_in_this_method": false}, "notes_on_the_results": {"notes": ["With 2% less and more volume (steps of 0.02 in ln V), and the shape and atoms relaxed, in the same magnetic order, the pressure changes by +2.90 and −2.65 GPa, which is a bulk modulus of 139 GPa.", "The integral of the spin density's size, which is 0.83 μB per atom, changes by −0.84% when squeezed and by +0.80% when stretched, so d ln m/d ln V is 0.41. The net moment changes by −0.027 and +0.025 μB per formula unit.", "The remaining notes are on the crystal's structure and ground state.", "The magnetic order is undecided, since the lowest states are too close to rank with confidence."]}, "run_times": {"this_property": ["r²SCAN relaxation in a fixed cell, 3 runs (6 atoms, 10×10×10 k-mesh, spin-polarised): from 10 s (1 step) to 12 s (3 steps) on 16 vCPUs (Intel Xeon), summing to 33 s."]}}